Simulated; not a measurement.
{"formula": "Dy3Ni13B2", "space_group": "P6/mmm", "property": "shifts of the vibrations at Γ with pressure", "method": {"name": "harmonic modes at Γ, from force constants by displacements in r²SCAN, in cells with 2% less and more volume, with the shape and atoms relaxed, in the same magnetic order", "program": "Our DFT code, with our own scripts for the modes and their slopes", "known_error": "In our only test on a metal, Sb, the slope was nearly twice the measured one, while in 14 insulators without moments, half of 62 measured slopes, all under 10 cm⁻¹ per GPa, were met within 0.4."}, "notes": ["A Grüneisen parameter is −d ln ν/d ln V, and a slope is that times the frequency over the bulk modulus, both at zero pressure and 0 K.", "In our tests, two codes' Grüneisen parameters differed by up to 0.15 for lines above 170 cm⁻¹, and mostly by up to 0.4 for those from 90 to 150, and none under 90 was compared. For a line near 90 cm⁻¹ that pressure softens fast, they were −5.9 and −4.4.", "In our tests on 20 non-magnetic metals in r²SCAN, 1.5 times the k-points along each axis changed the highest line's Grüneisen parameter by 3% or less in 18, and by 10 and 14% in the other two.", "The k-points can move a metal's low modes far: in our tests a denser mesh raised one by half in one metal, and made a large imaginary one real in another.", "Our tests of these vibrations against measurement had no crystal with a partly filled 4f shell in the core.", "The remaining notes are on the crystal's structure and ground state.", "Dy is calculated as trivalent, with its 4f electrons held in the core, so their moment and levels are left out. Its PAW file is pslibrary's, regenerated with an added f projector that was set by agreement with VASP."], "caution": "Some of these results are doubtful; see the notes after them.", "values": {"highest_mode_slope_cm-1_per_GPa": 4.8, "highest_mode_gruneisen_parameter": 1.29, "least_gruneisen_parameter_of_modes_from_50_cm-1": -0.3, "modes": [{"frequency_cm-1": 70, "symmetry": "E1u", "allowed_in": "infrared", "gruneisen_parameter": 2.1, "slope_cm-1_per_GPa": 0.9, "kinetic_energy_and_motion": "Dy 51%, Ni 47%"}, {"frequency_cm-1": 78, "symmetry": "E1g", "allowed_in": "Raman", "gruneisen_parameter": 1.9, "slope_cm-1_per_GPa": 0.8, "kinetic_energy_and_motion": "Dy 79%, Ni 21%"}, {"frequency_cm-1": 84, "symmetry": "A2u", "allowed_in": "infrared", "gruneisen_parameter": 1.7, "slope_cm-1_per_GPa": 0.8, "kinetic_energy_and_motion": "Dy 67%, Ni 32%"}, {"frequency_cm-1": 102, "symmetry": "A1g", "allowed_in": "Raman", "gruneisen_parameter": 1.4, "slope_cm-1_per_GPa": 0.8, "kinetic_energy_and_motion": "Dy 100%"}, {"frequency_cm-1": 116, "symmetry": "E2g", "allowed_in": "Raman", "gruneisen_parameter": 1.2, "slope_cm-1_per_GPa": 0.8, "kinetic_energy_and_motion": "Ni 98%"}, {"frequency_cm-1": 117, "symmetry": "E2u", "allowed_in": "neither Raman nor infrared", "gruneisen_parameter": 1.6, "slope_cm-1_per_GPa": 1.1, "kinetic_energy_and_motion": "Ni 100%"}, {"frequency_cm-1": 123, "symmetry": "E1u", "allowed_in": "infrared", "gruneisen_parameter": 2.1, "slope_cm-1_per_GPa": 1.5, "kinetic_energy_and_motion": "Ni 60%, Dy 40%"}, {"frequency_cm-1": 128, "symmetry": "A2u", "allowed_in": "infrared", "gruneisen_parameter": 1.2, "slope_cm-1_per_GPa": 0.9, "kinetic_energy_and_motion": "Dy 90%"}, {"frequency_cm-1": 128, "symmetry": "B1u", "allowed_in": "neither Raman nor infrared", "gruneisen_parameter": -0.3, "slope_cm-1_per_GPa": -0.2, "kinetic_energy_and_motion": "Ni 100%"}, {"frequency_cm-1": 143, "symmetry": "E1g", "allowed_in": "Raman", "gruneisen_parameter": 1.4, "slope_cm-1_per_GPa": 1.2, "kinetic_energy_and_motion": "Ni 93%"}, {"frequency_cm-1": 147, "symmetry": "E1u", "allowed_in": "infrared", "gruneisen_parameter": 1.9, "slope_cm-1_per_GPa": 1.6, "kinetic_energy_and_motion": "Dy 58%, Ni 41%"}, {"frequency_cm-1": 160, "symmetry": "B1u", "allowed_in": "neither Raman nor infrared", "gruneisen_parameter": 0.2, "slope_cm-1_per_GPa": 0.2, "kinetic_energy_and_motion": "Ni 100%"}, {"frequency_cm-1": 167, "symmetry": "B2g", "allowed_in": "neither Raman nor infrared", "gruneisen_parameter": 0.1, "slope_cm-1_per_GPa": 0.1, "kinetic_energy_and_motion": "Ni 100%"}, {"frequency_cm-1": 177, "symmetry": "E1u", "allowed_in": "infrared", "gruneisen_parameter": 1.6, "slope_cm-1_per_GPa": 1.7, "kinetic_energy_and_motion": "Ni 90%"}, {"frequency_cm-1": 184, "symmetry": "E1g", "allowed_in": "Raman", "gruneisen_parameter": 1.67, "slope_cm-1_per_GPa": 1.8, "kinetic_energy_and_motion": "Ni 86%"}, {"frequency_cm-1": 189, "symmetry": "E2g", "allowed_in": "Raman", "gruneisen_parameter": 1.99, "slope_cm-1_per_GPa": 2.2, "kinetic_energy_and_motion": "Ni 96%"}, {"frequency_cm-1": 191, "symmetry": "A1g", "allowed_in": "Raman", "gruneisen_parameter": 1.36, "slope_cm-1_per_GPa": 1.5, "kinetic_energy_and_motion": "Ni 100%"}, {"frequency_cm-1": 192, "symmetry": "A2u", "allowed_in": "infrared", "gruneisen_parameter": 2.0, "slope_cm-1_per_GPa": 2.2, "kinetic_energy_and_motion": "Ni 93%"}, {"frequency_cm-1": 218, "symmetry": "E2u", "allowed_in": "neither Raman nor infrared", "gruneisen_parameter": 1.66, "slope_cm-1_per_GPa": 2.1, "kinetic_energy_and_motion": "Ni 100%"}, {"frequency_cm-1": 223, "symmetry": "B2u", "allowed_in": "neither Raman nor infrared", "gruneisen_parameter": 1.97, "slope_cm-1_per_GPa": 2.6, "kinetic_energy_and_motion": "Ni 100%"}, {"frequency_cm-1": 241, "symmetry": "E2u", "allowed_in": "neither Raman nor infrared", "gruneisen_parameter": 2.13, "slope_cm-1_per_GPa": 3.0, "kinetic_energy_and_motion": "Ni 100%"}, {"frequency_cm-1": 242, "symmetry": "E1u", "allowed_in": "infrared", "gruneisen_parameter": 2.17, "slope_cm-1_per_GPa": 3.1, "kinetic_energy_and_motion": "Ni 99%"}, {"frequency_cm-1": 246, "symmetry": "B1g", "allowed_in": "neither Raman nor infrared", "gruneisen_parameter": 1.92, "slope_cm-1_per_GPa": 2.8, "kinetic_energy_and_motion": "Ni 99%"}, {"frequency_cm-1": 254, "symmetry": "E1u", "allowed_in": "infrared", "gruneisen_parameter": 1.81, "slope_cm-1_per_GPa": 2.7, "kinetic_energy_and_motion": "Ni 96%"}, {"frequency_cm-1": 265, "symmetry": "E1g", "allowed_in": "Raman", "gruneisen_parameter": 1.91, "slope_cm-1_per_GPa": 3.0, "kinetic_energy_and_motion": "Ni 100%"}, {"frequency_cm-1": 280, "symmetry": "A1g", "allowed_in": "Raman", "gruneisen_parameter": 2.14, "slope_cm-1_per_GPa": 3.5, "kinetic_energy_and_motion": "Ni 100%"}, {"frequency_cm-1": 296, "symmetry": "A2u", "allowed_in": "infrared", "gruneisen_parameter": 2.26, "slope_cm-1_per_GPa": 3.9, "kinetic_energy_and_motion": "Ni 100%"}, {"frequency_cm-1": 300, "symmetry": "B1g", "allowed_in": "neither Raman nor infrared", "gruneisen_parameter": 2.24, "slope_cm-1_per_GPa": 3.9, "kinetic_energy_and_motion": "Ni 91%"}, {"frequency_cm-1": 326, "symmetry": "B2u", "allowed_in": "neither Raman nor infrared", "gruneisen_parameter": 2.25, "slope_cm-1_per_GPa": 4.3, "kinetic_energy_and_motion": "Ni 100%"}, {"frequency_cm-1": 349, "symmetry": "B2u", "allowed_in": "neither Raman nor infrared", "gruneisen_parameter": 2.07, "slope_cm-1_per_GPa": 4.2, "kinetic_energy_and_motion": "Ni 100%"}, {"frequency_cm-1": 487, "symmetry": "E1u", "allowed_in": "infrared", "gruneisen_parameter": 1.19, "slope_cm-1_per_GPa": 3.4, "kinetic_energy_and_motion": "B 92%; stretches Ni–B"}, {"frequency_cm-1": 538, "symmetry": "E2g", "allowed_in": "Raman", "gruneisen_parameter": 0.94, "slope_cm-1_per_GPa": 3.0, "kinetic_energy_and_motion": "B 94%; stretches Ni–B"}, {"frequency_cm-1": 623, "symmetry": "B1g", "allowed_in": "neither Raman nor infrared", "gruneisen_parameter": 1.38, "slope_cm-1_per_GPa": 5.0, "kinetic_energy_and_motion": "B 90%; stretches Ni–B"}, {"frequency_cm-1": 637, "symmetry": "A2u", "allowed_in": "infrared", "gruneisen_parameter": 1.29, "slope_cm-1_per_GPa": 4.8, "kinetic_energy_and_motion": "B 94%; stretches Ni–B"}], "bulk_modulus_GPa": 172, "percent_change_of_axes_for_1_percent_of_volume": {"a": 0.36, "c": 0.28}}, "structure": {"cell": {"a": 4.895, "c": 10.793}, "sites": [["Dy", "1a", 0, 0, 0], ["Dy", "2e", 0, 0, 0.3274], ["Ni", "3g", 0.5, 0, 0.5], ["Ni", "4h", "1/3", "2/3", 0.3198], ["Ni", "6i", 0.5, 0, 0.134], ["B", "2c", "1/3", "2/3", 0]], "relaxed_in": "r²SCAN", "starting_structure": "a calculated one from the Materials Project"}, "ground_state": {"method": "r²SCAN", "program": "our DFT code", "energy_above_hull_meV_per_atom": 3, "magnetic_order_without_4f_moments": "antiferromagnetic", "kind_of_order_is_decided_in_this_method": false}, "notes_on_the_results": {"notes": ["If it's really a metal, free electrons largely hide the infrared lines.", "A separate calculation of its harmonic spectrum, by frozen waves, found no imaginary mode at its own wavevectors.", "The remaining notes are on the crystal's structure and ground state.", "The magnetic order is undecided, since the lowest states are too close to rank with confidence. DFT often gives a metal weak moments, outside its 4f shells, that the real one lacks, so this one's may not be real. In the real crystal, ordered 4f spins can induce such weak moments, and set their order."]}, "run_times": {"this_property": ["Our DFT code, r²SCAN relaxation in a fixed cell, 5 runs (36 atoms, 300 k-points, spin-polarised): from 86 s (1 step) to 6.3 min (4 steps) on 16 vCPUs, summing to 14 min.", "Our DFT code, r²SCAN finite-difference Γ-point phonons with their ground state, 2 runs (36 atoms, 300 k-points, spin-polarised): 3.0 to 5.4 h each on 16 vCPUs.", "Our DFT code, r²SCAN finite-difference Γ-point phonons with their ground state (36 atoms, 300 k-points, spin-polarised): 2.3 h on 32 vCPUs (Intel Xeon).", "Together these used 211 vCPU-hours."]}}